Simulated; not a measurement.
{"formula": "Hf3CAs", "space_group": "Cmcm", "property": "relaxed structure and formation energy", "method": {"name": "r²SCAN", "program": "dft", "known_error": "On compounds other than oxides and halides in our tests, it missed measured formation enthalpies by 0.06 eV per atom and volumes by 1.6% on average. Its competing phases and elements may have used any of our builds. Put on one zero, their energies agreed within 0.13 meV per atom in nine of ten, but about one magnetic run in fifty ended in another state."}, "notes": ["A learned potential took the relaxation's first steps, and DFT finished it. No distortion of lower symmetry was looked for, except any that an order of spins or orbitals brings, so the crystal may be unstable against one.", "The values with spin–orbit coupling rest on a further run, with no atom moved. All the others leave it out.", "The hull is built from a list of measured and predicted phases of these elements, in the same method. Most of those were relaxed by a learned potential and then loosely by DFT, which in a few left the potential's cell as it was.", "In our tests the cohesive energies of 22 transition metals missed by 0.4 eV per atom on average, and a compound carries its elements' errors in proportion.", "The states at the Fermi level are averaged over about 0.1 eV.", "A label such as Hf1 counts that element's sites, in the structure's order.", "Our list of phases has no other structure of this formula, so none was compared."], "structure": {"cell": {"a": 3.451, "b": 11.051, "c": 8.657}, "sites": [["Hf", "4c", 0, 0.058, 0.25], ["Hf", "8f", 0, 0.3694, 0.0562], ["C", "4a", 0, 0, 0], ["As", "4c", 0, 0.7457, 0.25]], "relaxed_in": "r²SCAN", "before_relaxation": {"source": "a calculated one from the Alexandria database", "space_group": "Cmcm", "cell": {"a": 3.458, "b": 11.1, "c": 8.698}, "sites": [["Hf", "4c", 0, 0.0575, 0.25], ["Hf", "8f", 0, 0.3698, 0.0558], ["C", "4a", 0, 0, 0], ["As", "4c", 0, 0.7463, 0.25]]}}, "values": {"formation_energy_eV_per_atom": -1.028, "energy_above_hull_meV_per_atom": 0, "cohesive_energy_eV_per_atom": 6.94, "band_gap_eV": 0.0, "states_at_fermi_level_per_eV_per_atom": 0.36, "unenhanced_sommerfeld_coefficient_mJ_per_K2_per_mol_of_atoms": 0.84, "density_g_per_cm3": 12.52, "volume_Å3_per_atom": 16.51, "magnetic_order": "none", "formation_energy_with_spin_orbit_eV_per_atom": -1.031, "band_gap_with_spin_orbit_eV": 0.0, "states_at_fermi_level_with_spin_orbit_per_eV_per_atom": 0.37, "dimensions_of_bonding": 3, "is_polar": false, "nearest_neighbours_Å": {"Hf–C": 2.26, "Hf–As": 2.7}, "neighbours": {"Hf1": "2 C at 2.26 Å (147° apart), 2 As at 2.70 Å and 10 Hf (4 at 3.18, 4 at 3.26 and 2 at 3.45 Å) [1 more As at 3.45 Å]", "Hf2": "2 C at 2.30 Å (97° apart), 3 As (2 at 2.77 and 1 at 2.94 Å) and 10 Hf at 3.05 to 3.45 Å", "C": "6 Hf (2 at 2.26 and 4 at 2.30 Å)", "As": "8 Hf (2 at 2.70, 4 at 2.77 and 2 at 2.94 Å)"}, "lowest_mixture_of_other_formulas": [{"formula": "Hf6C4As", "space_group": "Cmcm", "share_of_atoms": 0.55, "formation_energy_eV_per_atom": -1.072, "structure_is_by_analogy": true}, {"formula": "Hf2As", "space_group": "Pnnm", "share_of_atoms": 0.45, "formation_energy_eV_per_atom": -0.904, "structure_is_from": "the Materials Project"}], "energy_above_that_mixture_meV_per_atom": -32}, "notes_on_the_results": {"notes": ["Through its 2 C and 2 As, Hf1 shares edges with 6 Hf, and corners with 12 Hf (Hf–C/As–Hf 80 to 180°). Through its 2 C and 3 As, Hf2 shares edges with 9 Hf, and corners with 13 Hf (Hf–C/As–Hf 89 to 180°).", "The formation energy is relative to hcp Hf, graphite and black As (not its usual form).", "The relaxed crystal is itself among the listed phases, one from Alexandria.", "No lower state came from starting with parallel spins."]}, "run_times": {"relaxation_and_ground_state": ["The learned potential PET-MAD, first guess at the structure, which DFT may not use (10 atoms): 11 s on 4 vCPUs (Intel Xeon).", "r²SCAN single point, 5 runs (10 atoms): from 11 s (192 k-points, light settings) to 75 s (576 k-points) on 4 vCPUs, summing to 2.8 min.", "r²SCAN relaxation (10 atoms, 288 k-points, 6 steps): 19 s on 4 vCPUs (AMD EPYC 9R45).", "r²SCAN single point with band energies (10 atoms, 288 k-points, bands at 238 k-points): 31 s on 4 vCPUs (AMD EPYC 9R45).", "r²SCAN single point with density of states (10 atoms, 108 k-points, 864-point k-mesh for the density of states): 13 s on 4 vCPUs (AMD EPYC 9R45).", "r²SCAN+SOC single point with density of states (10 atoms, 108 k-points, 864-point k-mesh for the density of states): 69 s on 4 vCPUs (AMD EPYC 9R45).", "Together these used 21 vCPU-minutes."]}}